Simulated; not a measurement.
{"formula": "SrSiTeO6", "space_group": "P312", "property": "phonon spectrum", "method": {"name": "harmonic phonons by finite displacements in r²SCAN", "program": "The DFT code for the forces and phonopy 4.13 for the interpolation, with our own scripts for the force constants and sums", "known_error": "In our tests of r²SCAN on insulators without moments, the highest optical frequency at Γ, without any longitudinal shift, was typically 1.3% from the measured one (91 crystals) and the entropy at 298 K 1.2% (62), with nine in ten within about 6 and 4%, but one soft polar mode was 30% too low."}, "notes": ["The force constants are from frozen waves at 8 distinct wavevectors, on a superlattice that is at least 14 Å across.", "The LO–TO splitting is from Born charges and ε∞ found by perturbation theory with r²SCAN.", "The optical frequencies at Γ are without the shift of the longitudinal modes.", "The sums over the modes are given whether or not the crystal survives to each temperature, and leave out anharmonicity and thermal expansion.", "An instability between the calculated wavevectors could be missed, as could a weak one to a uniform strain.", "The Debye temperature is that of a Debye spectrum with the same mean frequency, and can lie far from the usual one, which rests on the sound waves.", "The dispersion's lines are in the reciprocal axes of the conventional cell, and run from Γ up to the wave that doubles the primitive cell. A point with * is interpolated, which is least sure for the lowest branches, and can make a real mode imaginary. At ζ = 0 the longitudinal modes have their shift for that direction.", "The values leave out spin–orbit coupling.", "The remaining notes are on the crystal's structure and ground state.", "The gap in r²SCAN is typically 20 to 30% too narrow, by our tests."], "structure": {"cell": {"a": 4.952, "c": 5.44}, "sites": [["Sr", "1a", 0, 0, 0], ["Si", "1d", "1/3", "2/3", 0.5], ["Te", "1f", "2/3", "1/3", 0.5], ["O", "6l", 0.0187, 0.3912, 0.6915]], "relaxed_in": "r²SCAN", "starting_structure": "a calculated one, made by putting other elements into a structure from the Materials Project or the Crystallography Open Database and relaxing it with the learned potential PET-OMat"}, "values": {"has_imaginary_modes": false, "highest_frequency_cm-1": 822, "optical_frequencies_at_gamma_cm-1": [128, 128, 164, 232, 258, 258, 347, 350, 350, 357, 465, 465, 509, 509, 569, 569, 634, 634, 639, 696, 720, 745, 754, 754], "highest_longitudinal_frequency_at_gamma_cm-1": 822, "frequencies_at_zone_boundary_cm-1": {"L": [70, 96, 115, 143, 163, 190, 240, 269, 271, 309, 337, 358, 358, 437, 504, 519, 521, 592, 605, 636, 663, 683, 715, 720, 743, 759, 763], "A": [71, 71, 110, 110, 117, 203, 240, 248, 248, 348, 351, 356, 356, 467, 467, 511, 511, 570, 570, 638, 638, 651, 694, 746, 749, 749, 821], "M": [80, 95, 122, 136, 160, 186, 243, 269, 275, 315, 339, 356, 361, 440, 482, 520, 522, 593, 593, 647, 655, 700, 711, 720, 751, 760, 772]}, "dispersion_cm-1": {"(ζ, 0, 0)": {"ζ = 0": [0, 0, 0, 128, 145, 164, 232, 258, 260, 347, 350, 357, 379, 465, 477, 509, 510, 569, 628, 634, 639, 696, 720, 740, 745, 754, 791], "ζ = 1/4*": [47, 83, 120, 122, 158, 160, 212, 265, 267, 336, 336, 362, 386, 452, 471, 516, 523, 567, 627, 636, 645, 705, 711, 731, 749, 752, 786], "ζ = 1/2": [80, 95, 122, 136, 160, 186, 243, 269, 275, 315, 339, 356, 361, 440, 482, 520, 522, 593, 593, 647, 655, 700, 711, 720, 751, 760, 772]}, "(ζ, ζ, 0)": {"ζ = 0": [0, 0, 0, 128, 145, 164, 232, 258, 260, 347, 350, 357, 379, 465, 477, 509, 510, 569, 628, 634, 639, 696, 720, 740, 745, 754, 791], "ζ = 1/3*": [98, 100, 145, 154, 161, 171, 245, 249, 271, 314, 317, 372, 385, 434, 476, 516, 540, 574, 585, 638, 699, 700, 701, 718, 751, 760, 761], "ζ = 1/2": [80, 95, 122, 136, 160, 186, 243, 269, 275, 315, 339, 356, 361, 440, 482, 520, 522, 593, 593, 647, 655, 700, 711, 720, 751, 760, 772]}, "(0, 0, ζ)": {"ζ = 0": [0, 0, 0, 128, 128, 213, 234, 258, 258, 350, 350, 357, 357, 465, 465, 509, 509, 569, 569, 634, 634, 649, 696, 745, 754, 754, 822], "ζ = 1/4*": [46, 51, 80, 122, 122, 209, 237, 250, 253, 351, 351, 356, 356, 462, 471, 509, 511, 566, 573, 632, 640, 648, 696, 745, 751, 752, 822], "ζ = 1/2": [71, 71, 110, 110, 117, 203, 240, 248, 248, 348, 351, 356, 356, 467, 467, 511, 511, 570, 570, 638, 638, 651, 694, 746, 749, 749, 821]}}, "density_of_states": {"bin_width_cm-1": 50, "percent_of_modes": [0, 6, 10, 6, 4, 7, 7, 7, 3, 4, 7, 5, 8, 5, 11, 8, 0]}, "mean_frequency_cm-1": 436, "mean_frequency_by_element_cm-1": {"Sr": 133, "Si": 490, "Te": 267, "O": 505}, "debye_temperature_of_the_mean_frequency_K": 836, "widest_gap_cm-1": 34, "branch_groups": [{"branches": 9, "range_cm-1": [0, 283], "kinetic_energy_percent": {"O": 38, "Sr": 33, "Te": 23}}, {"branches": 4, "range_cm-1": [307, 394], "kinetic_energy_percent": {"O": 80, "Si": 12}}, {"branches": 4, "range_cm-1": [428, 555], "kinetic_energy_percent": {"O": 78, "Si": 16}}, {"branches": 10, "range_cm-1": [564, 822], "kinetic_energy_percent": {"O": 83, "Si": 14}}], "zero_point_energy_meV_per_atom": 81.0, "vibrational_free_energy_meV_per_atom": {"50 K": 81, "100 K": 80, "200 K": 72, "298 K": 59, "600 K": -15, "1000 K": -166}, "vibrational_entropy_J_per_K_mol_atoms": {"50 K": 1.0, "100 K": 3.8, "200 K": 10.1, "298 K": 16.1, "600 K": 30.1, "1000 K": 42.0}, "isochoric_heat_capacity_J_per_K_mol_atoms": {"50 K": 2.3, "100 K": 6.1, "200 K": 12.6, "298 K": 17.1, "600 K": 22.4, "1000 K": 23.9}, "isochoric_specific_heat_at_298_K_J_per_g_K": 0.453, "mean_on_site_force_constant_N_per_m": {"Sr": 108, "Si": 456, "Te": 823, "O": 279}, "rms_displacement_along_one_axis_at_298_K_Å": {"Sr": 0.083, "Si": 0.065, "Te": 0.058, "O": 0.078}, "rms_displacement_along_one_axis_at_0_K_Å": {"Sr": 0.04, "Si": 0.041, "Te": 0.029, "O": 0.053}, "rms_displacement_by_axis_at_298_K_Å": {"Sr": {"c": 0.07, "perpendicular to c": 0.088}, "Si": {"c": 0.075, "perpendicular to c": 0.059}, "Te": {"c": 0.068, "perpendicular to c": 0.053}, "O": {"c": 0.084, "perpendicular to c": 0.075}}}, "ground_state": {"method": "r²SCAN", "program": "dft", "energy_above_hull_meV_per_atom": 9, "magnetic_order": "none"}, "notes_on_the_results": {"notes": ["The zone's boundary is listed only where a wave doubles the cell. The softest mode there has 54% of its kinetic energy on Sr, 24% on Te and 18% on O, and moves the atoms mostly perpendicular to c. Sr moves furthest."]}, "run_times": {"this_property": ["r²SCAN single point, 47 runs: from 9 s (9 atoms, 96 k-points) to 19 s (18 atoms, 48 k-points) on 4 vCPUs (AMD EPYC), summing to 12 min.", "r²SCAN single point, 43 runs: from 7 s (27 atoms, 32 k-points) to 21 s (54 atoms, 16 k-points) on 16 vCPUs (AMD EPYC), summing to 9.5 min.", "r²SCAN DFPT permittivity and Born charges with their ground state (9 atoms, 81 k-points, further k-points of its own for the field's response): 9 s on 4 vCPUs (AMD EPYC 9R45).", "phonopy, phonon spectrum and thermal properties from given force constants (9 atoms): 2 s on 4 vCPUs (AMD EPYC).", "phonopy, phonon density of states from given force constants (9 atoms): 2 s on 4 vCPUs (AMD EPYC).", "phonopy, phonon dispersion from given force constants (9 atoms): 2 s on 4 vCPUs (AMD EPYC).", "Together these used 3.3 vCPU-hours."]}}